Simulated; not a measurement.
{"formula": "AlN", "space_group": "Fm-3m", "property": "point defect", "of": {"defect": "Si on N's site"}, "method": {"name": "HSE06 supercell at one k-point, with the atoms held where r²SCAN left them after a search in PBEsol, and corrected for its size", "program": "VASP 6.6.1, with our DFT code for the band gap and the permittivities, and pydefect 0.10.1 for the correction", "known_error": "Only two deep acceptors' levels were checked, which were 0.06 and 0.13 eV deeper than measured."}, "notes": ["VASP then ran HSE06 on six of the defect's structures and on the perfect cell, with the atoms held. Those are the states that were stable in r²SCAN or might become so, and the hybrid hasn't tested any other charge. The valence-band top is the perfect cell's highest level, moved by r²SCAN's step from its k-point to the true top, and the gap of 6.1 eV is HSE06's by our DFT code.", "The remaining notes are on the crystal's structure and ground state.", "A real form can lie above another if it is made at high pressure or temperature. DFT can also misrank two forms, as r²SCAN puts rutile above anatase, and hcp Co above bcc.", "The gap in r²SCAN is typically 20 to 30% too narrow, by our tests."], "caution": "Some of these results are doubtful; see the notes after them.", "structure": {"cell": {"a": 4.038}, "sites": [["Al", "4a", 0, 0, 0], ["N", "4b", 0.5, 0.5, 0.5]], "relaxed_in": "r²SCAN", "starting_structure": "a calculated one from the Materials Project"}, "values": {"host_band_gap_eV": 6.06, "stable_charges": [3, 1, 0, -1], "further_charges_may_be_stable": true, "transition_levels": [{"charges": "+3/+1", "above_valence_band_eV": 1.5, "below_conduction_band_eV": 4.55}, {"charges": "+1/0", "above_valence_band_eV": 1.87, "below_conduction_band_eV": 4.18}, {"charges": "0/-1", "above_valence_band_eV": 2.25, "below_conduction_band_eV": 3.81}]}, "measured": ["Measured on AlN (P63mc): defect level below the conduction band 250 meV (for Si, donor ionization energy).", "Measured on AlN (P63mc): defect level below the conduction band 250 meV (for Si, donor, activation energy).", "Measured on AlN (P63mc): defect level below the conduction band 250 meV, or 0.25 eV (for Si, donor ionization energy).", "Measured on AlN (P63mc): defect level below the conduction band 62 meV (for Si, donor).", "Measured on AlN (P63mc): defect level below the conduction band 0.25 eV (for Si, donor ionization energy).", "Measured on AlN (P63mc): defect level below the conduction band 0.32 eV (for Si, donor, activation energy, Hall effect)."], "ground_state": {"method": "r²SCAN", "program": "our DFT code", "energy_above_hull_meV_per_atom": 169, "magnetic_order": "none"}, "notes_on_the_results": {"notes": ["Charges from +3 to −1 were calculated, in a supercell of 78 atoms whose images lie 9.5 Å apart. There, at one mean-value k-point, away from Γ, VASP relaxed 16 defect structures with PBEsol, and then, with r²SCAN, the best at each charge that the defect held. A relaxation stops, often at its first step in the second functional, once it is predicted to gain under 4 meV more in the first or 8 meV in the second, and that gain is counted. One that runs out of steps may have up to 50 meV left. The size correction (after Kumagai and Oba) uses a static permittivity of 17.9.", "As the Fermi level rises through the gap, the defect's charge goes from +3 to +1, then 0, then −1. (+3/+1) lies 1.50 eV above the valence-band top and 4.55 eV below the conduction-band bottom. It takes more than one electron at once, but there the charge +2 lies 0.02 eV higher, so near that a negative U isn't shown. (+1/0) lies 1.87 eV above the valence-band top and 4.18 eV below the conduction-band bottom. (0/−1) lies 2.25 eV above the valence-band top and 3.81 eV below the conduction-band bottom.", "Counting from the valence-band top, the study from r²SCAN's energies, in the same gap, has (+3/+2) at 1.35 eV; (+2/+1) at 1.65 eV; (+1/0) at 2.07 eV; (0/−1) at 2.46 eV.", "At a charge of −1, it has 6 Al at 2.18 Å, where N had 6 Al at 2.02 Å. At a charge of 0, with one unpaired electron and 39% of the atoms' spin on one Si, it has 6 Al at 2.21 Å, where N had 6 Al at 2.02 Å. At a charge of +1, with two unpaired electrons and 40% of the atoms' spin on one Si, it has 6 Al at 2.23 Å, where N had 6 Al at 2.02 Å. At a charge of +3, it has 2 N at 1.98 Å and 3 Al at 2.08 to 2.19 Å, where N had 6 Al at 2.02 Å (of which 3 Al are now 2.56 to 2.72 Å away), and lies 0.8 Å off the site.", "No charge more positive than +3 was calculated, though it may reach one, so a level may be missing. Each charge's spin was chosen at a k-point that splits degenerate levels, and in PBEsol unless another came close there, so a higher one may be the true one. Only the nearest neighbours are listed, so longer bonds may be left out.", "HSE06 often makes so wide a gap too narrow, by a few tenths of an eV or, in the widest, by over 2 eV, so levels may lie further from one edge or both than is given, and one just inside the true gap may be missed.", "The remaining notes are on the crystal's structure and ground state.", "The crystal lies 169 meV per atom above another structure of this formula, a measured one (COD 9008860) in space group P6_3mc."]}, "run_times": {"this_property": ["Our DFT code, r²SCAN single point (2 atoms, 8×8×8 k-mesh): 4 s on 4 vCPUs (Intel Xeon).", "Our DFT code, HSE06 single point with band energies (2 atoms, 7×7×7 k-mesh, bands at 1 k-point): 4 s on 16 vCPUs (AMD EPYC).", "Our DFT code, r²SCAN single point with band energies (2 atoms, 10×10×10 k-mesh, bands at 4 k-points): 2 s on 4 vCPUs (AMD EPYC).", "Our DFT code, r²SCAN DFPT Γ-point phonons, permittivity and Born charges with their ground state (2 atoms, 8×8×8 k-mesh, further k-points of its own for the field's response): 5 s on 4 vCPUs (AMD EPYC).", "pydefect, finite-size charge corrections, 27 runs: 2 to 4 s each on 4 vCPUs, summing to 67 s.", "Its runs, timed or not, include those on the perfect crystal, and the semilocal search for the defect's structures."]}}